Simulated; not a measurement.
{"formula": "LiBaNpSe3", "space_group": "Cmcm", "property": "band gap", "method": {"name": "HSE06, without phonons or spin–orbit coupling", "program": "dft", "known_error": "We have no test on such magnets, and in our tests on four magnetic dioxides of actinides HSE06 missed the measured gap by 0.3 eV on average."}, "notes": ["The least direct gap is taken within one spin.", "HSE06 with spin–orbit coupling isn't set up here for magnets.", "Spin–orbit coupling, which is left out, splits a partly filled f shell, and may change this gap markedly.", "Coordinates of k are in the reciprocal axes of the conventional cell.", "The remaining notes are on the crystal's structure and ground state.", "A partly filled 5f shell has several states in r²SCAN, and a calculation can end in one that is up to 0.1 eV per atom above the lowest, with another gap and another ranking of the magnetic orders.", "The ground state's moments on neptunium are the spins alone, without the orbital moments that spin–orbit coupling brings. The real moments on neptunium, and their order, may be quite different, or they may vanish.", "r²SCAN puts the filled 5f levels of neptunium too high and the empty ones too low, so the real gap may be much wider than r²SCAN's.", "The ground state's two gaps alone don't show whether spin–orbit coupling has inverted the bands.", "r²SCAN+rVV10 can choose the wrong magnetic order, or give one to a crystal that really has none."], "caution": "The crystal's structure or ground state is in some doubt; see the notes after the results.", "values": {"band_gap_eV": 1.3, "gap_type": "indirect", "valence_top_at": "Γ", "conduction_bottom_at": "zone-boundary point k = (0, 1, 0)", "least_direct_gap_eV": 1.42, "least_direct_gap_at": "zone-boundary point k = (0, 1, 0)", "band_gap_with_spin_orbit_eV": null}, "structure": {"cell": {"a": 4.315, "b": 13.913, "c": 10.956}, "sites": [["Li", "4c", 0, 0.4716, 0.25], ["Ba", "4c", 0, 0.747, 0.25], ["Np", "4a", 0, 0, 0], ["Se", "4c", 0, 0.0709, 0.25], ["Se", "8f", 0, 0.3642, 0.0648]], "relaxed_in": "r²SCAN+rVV10", "starting_structure": "a calculated one from the Open Quantum Materials Database"}, "ground_state": {"method": "r²SCAN+rVV10", "program": "dft", "energy_above_hull_meV_per_atom": 0, "band_gap_eV": 0.48, "band_gap_with_spin_orbit_eV": 0.28, "magnetic_order": "ferromagnetic", "kind_of_order_is_decided_in_this_method": false}, "notes_on_the_results": {"notes": ["Both edges belong to the majority spin.", "The remaining notes are on the crystal's structure and ground state.", "The magnetic order is undecided, since the lowest states are too close to rank with confidence.", "The gap depends on the order: in r²SCAN+rVV10 and on the same k-points, another state, with opposed spins and no net moment, has a gap that is 0.18 eV wider.", "A run with spin–orbit coupling can settle in several states, so it was started both afresh and from the saved density of a run without the coupling. The start from the density gives the values with the coupling, since it ended 23 meV per Np atom below the fresh start, which had no gap, or one under 0.05 eV. These starts can't rule out a still lower state. Each run that read the density was on the DFT code, and its time includes a repeat of the run that saved it."]}, "run_times": {"this_property": ["HSE06 single point with band energies, 2 runs (12 atoms, 24 k-points, bands at 4 k-points, spin-polarised): 5.2 to 6.1 min each on 16 vCPUs (Intel Xeon).", "PBEsol+U single point, 3 runs (12 atoms, 12 k-points, spin-polarised): 20 s to 3.0 min each on 4 vCPUs (Intel Xeon), summing to 4.4 min.", "PBEsol+U search for the lowest filling of the orbitals (12 atoms, 12 k-points, spin-polarised, light settings): 5.0 min on 4 vCPUs (Intel Xeon).", "Together these used 3.6 vCPU-hours."]}}